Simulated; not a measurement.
{"formula": "HoNiP", "space_group": "P6_3/mmc", "property": "orbital make-up of the electronic states", "method": {"name": "r²SCAN, with Löwdin's projections of the states", "program": "our DFT code", "known_error": "In our tests on 61 crystals, our DFT code and VASP agreed within 0.05 eV on a centre and 1 point on a share nine times in ten, but another choice of orbitals often changes a share by 10 to 60% of itself, and typically moves a centre by 0.1 eV, or by 0.3 for an early metal's d and 0.7 for a metal's p."}, "notes": ["Our DFT code projects the states on free atoms' orbitals, made orthogonal by Löwdin's method, and our own script averages over energy, so counts and shares are approximate.", "A shell's centre is the mean energy of the middle 80% of its filled states, over all its element's atoms, and its marks are the means around their 10% and 90% points. Its count includes its share of the bonds, so a formally empty shell has one too.", "Energies are from the Fermi level, and states are counted down to −12 eV, or −17 for Ho 5d and P 3p. A shell may have gaps between its marks, so its centre is a mean and needn't be a level. Weight in a distant band can pull a mark far out, and the centre too.", "Densities of states are of both spins, and are converged to about 5%, except beside narrow peaks and in dips. Those at the Fermi level are averaged over about 0.1 eV, so beside a steep edge they take in its tail.", "The rest of the states lies in shells that aren't named, such as most elements' outer s, or in no orbital, as between the atoms. Most metals' empty p shells aren't projected on, so their neighbours' counts and shares take in part of that weight.", "The d shell of Ho is wide enough to take in part of the neighbours' states, so its weight in the filled states and at the Fermi level can be too high.", "The remaining notes are on the crystal's structure and ground state.", "Ho is calculated as trivalent, with its 4f electrons held in the core, so their moment and levels are left out. Its PAW file is pslibrary's, regenerated with an added f projector that was set by agreement with VASP."], "structure": {"cell": {"a": 3.863, "c": 15.318}, "sites": [["Ho", "2a", 0, 0, 0], ["Ho", "2b", 0, 0, 0.25], ["Ni", "4f", "1/3", "2/3", 0.1288], ["P", "4f", "1/3", "2/3", 0.6227]], "relaxed_in": "r²SCAN", "starting_structure": "a calculated one from the Open Quantum Materials Database"}, "values": {"filled_shells": {"Ho 5d": {"electrons_per_atom": 2.2, "centre_eV": null, "lower_mark_eV": null, "upper_mark_eV": -0.5}, "Ni 3d": {"electrons_per_atom": 8.9, "centre_eV": -2.11, "lower_mark_eV": -4.0, "upper_mark_eV": -0.9}, "P 3p": {"electrons_per_atom": 3.9, "centre_eV": -4.0, "lower_mark_eV": -5.8, "upper_mark_eV": -1.0}}, "states_at_the_fermi_level_per_eV_per_atom": 0.44, "mean_states_per_eV_per_atom_in_ranges_from_the_fermi_level": {"−1.5 to 0 eV": 0.82, "−0.3 to 0 eV": 0.41, "0 to 0.3 eV": 0.46, "0 to 1.5 eV": 0.39}, "shares_at_the_fermi_level_percent": {"Ho 5d": 48, "Ni 3d": 26, "P 3p": 13, "the rest": 14}, "states_at_the_fermi_level_per_eV_per_atom_of_its_element": {"Ho 5d": 0.63, "Ni 3d": 0.35, "P 3p": 0.17}}, "ground_state": {"method": "r²SCAN", "program": "our DFT code", "energy_above_hull_meV_per_atom": 0, "magnetic_order_without_4f_moments": "none"}, "notes_on_the_results": {"notes": ["Part of Ho 5d lies far down, among the s bands, which pull its lower mark down to −8.9 eV, and can pull its centre too, which comes out at −3.11 eV, so neither is given as a value.", "Within 1.5 eV of the Fermi level the density of states, per eV and atom and averaged over about 0.1 eV, is highest (1.29) at −1.35 eV. It stays above half of that from −2.73 to −0.63 eV, which reaches beyond those 1.5 eV. Within 1.5 eV of the Fermi level it is lowest (0.22) at the upper end of that range."]}, "run_times": {"this_property": ["Our DFT code, r²SCAN single point with density of states (12 atoms, 363 k-points, 2,000-point k-mesh for the density of states): 19 s on 16 vCPUs (AMD EPYC)."]}}